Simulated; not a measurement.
{"property": "adsorption energy", "adsorbate": "thiophene", "adsorbate_name": "thiophene", "adsorbate_formula": "C4H4S", "surface": "TiN(111), with a full layer of O in the places of the next N, and H on one O in three", "series": ["Adsorption of aromatic rings on TiN(111), with a full layer of O in the places of the next N, and H on one O in three, changing the ring", "Adsorption of thiophene on the metals, nitrides and oxides that meet in selective deposition, changing the surface", "Adsorption of thiophene on TiN(111), changing how the surface is ended"], "definition": "The energy of the slab with one adsorbate, less those of the relaxed clean slab and the free adsorbate, so that a negative one means binding. It has no zero-point, thermal or spin–orbit term.", "method": "Plane-wave PAW DFT, with a dipole correction and Gaussian smearing of 0.2 eV, extrapolated to none. r²SCAN+rVV10 relaxed the slabs at a cutoff of 570 eV with a shifted 2×2 mesh, and their energies are single points with a shifted 3×3 mesh. rev-vdW-DF2 and vdW-DF2 each relaxed the lowest structure and its references again, with no search of its own (so a looser form may be lower in it) and with the slab scaled to its own lattice, at 510 eV (570 for vdW-DF2). The free adsorbate is in a box, at Γ with 0.01 eV of smearing, relaxed from a conformer that the learned potential OrbMol chose. The DFT code's cutoffs are the middle of a smooth edge, and its single points have its search for lower electronic states. The slab's runs have no spin.", "slab": "The slab was cut from the bulk crystal, with 7 atomic layers, of which 4 are Ti. The lowest 3 are held at the bulk's places. A held layer of O covers its back. Its cell has 48 Ti, 36 N, 24 O and 4 H, and one adsorbate on one side, which is 1.08 per nm².", "search": "The learned potential PET-MAD with D3 and another learned potential proposed poses from 240 starts and 60 further moves. DFT took a few steps in 10 trials, and went on to relax 4. The search was for the whole molecule, and didn't look for its reactions, whose products may lie much lower. Starts were put in contact, so a barrier may lie between the gas and a structure here.", "known_errors": "This sort of face wasn't checked against measurements. On others r²SCAN+rVV10 mostly bound small adsorbates too strongly, with mean errors of 23% for atoms, radicals and CO on bare metals, 31% for other molecules there and 41% on bare conducting compounds. Against the RPA on its own structures, on Cu, Ru, Mo and TiN, r²SCAN+rVV10 bound molecules more strongly by 0.42 eV on average (44%, in 38 cases), and atoms and radicals by 0.45 eV (12%, in 17). rev-vdW-DF2 did so by 21% and 13%. In 70 random cases, two searches that were at least as thorough as this one differed by over 0.05 eV in five (by up to 1.2 eV, or about 50%), and in a sixth only one of them found a minimum with the molecule whole. So a lower structure is missed in a few per cent or more. In 25 cases, 1.3 to 2 times the area moved the energy by 0.02 eV on average (1%), and 0.19 at most. On ten metallic faces two more held layers moved CO's and O's energies by 0.06 eV on average (2%), and by 0.13 at most.", "notes": ["The full, ordered layer is an idealised ending."], "adsorption_energy_eV": {"r²SCAN+rVV10": -0.53, "rev-vdW-DF2": -0.47, "vdW-DF2": -0.45}, "agreement": "The 3 functionals agree on the sign. They span 0.08 eV, or 15% of r²SCAN+rVV10's value.", "log10_of_the_desorption_rate_per_s": {"about": "Only an estimate, which takes the binding energy for the barrier. Its prefactor of 1e16 per second is assumed, and could be off by two or three powers of ten. Each 0.1 eV of error in the energy is about another, and r²SCAN+rVV10 mostly binds too strongly, so the true rate is probably higher, and may lie outside the range. A reaction may come first.", "150 °C": {"r²SCAN+rVV10": 10, "range_over_the_functionals": [10, 11]}, "300 °C": {"r²SCAN+rVV10": 11, "range_over_the_functionals": [11, 12]}}, "in_r²SCAN+rVV10": {"geometry": {"about": "A bond here is a distance within 0.4 Å of the sum of two covalent radii, or 0.3 Å with H.", "binding": "No atom of it is within bonding distance of the surface, and it has no ordinary hydrogen bond.", "pair_that_comes_nearest_to_a_bond_ang": {"adsorbate C to surface H": 2.1}, "height_of_its_lowest_C_over_the_outermost_O_ang": 2.99, "largest_move_in_the_slab_but_for_H_ang": {"O": 0.03}, "shortest_distance_to_its_periodic_images_ang": 6.01}, "parts_of_the_energy_eV": {"straining_the_slab": 0.01, "straining_the_adsorbate": 0.01, "between_its_periodic_images_without_the_slab": 0.0, "joining_the_two_in_those_shapes": -0.55}, "rVV10's_term_within_the_whole_eV": -0.32, "bader_charges_e": {"net_on_the_adsorbate's_atoms": 0.05}, "dipole_of_the_free_adsorbate_debye": 0.51, "work_function_clean_and_covered_eV": [3.53, 3.48], "structure": {"about": "In Å, from the slab's nearest atom, with z along the outward normal.", "cell_ang": [[10.347, 0.0, 0.0], [-5.174, 8.961, 0.0], [0.0, 0.0, 31.0]], "adsorbate": ["C 0.98 0.22 2.07", "C -0.19 -0.58 2.01", "C -1.34 0.17 1.98", "S -0.99 1.84 2.02", "C 0.69 1.56 2.08", "H 1.99 -0.17 2.06", "H -0.18 -1.66 1.95", "H -2.35 -0.18 1.89", "H 1.38 2.39 2.09"], "nearest_atoms_of_the_slab": ["H 0.00 0.00 0.00", "O 0.01 0.06 -0.97", "O -2.58 -1.43 -1.04", "H 2.60 4.55 0.02", "O 0.01 -2.92 -1.04", "H -5.18 0.07 0.02", "O 2.60 -1.43 -1.04", "O -2.58 1.56 -1.05", "O 0.01 3.06 -1.05", "O 2.60 1.56 -1.05", "H -2.57 4.52 0.03"]}}, "as_the_other_functionals_relaxed_it": {"rev-vdW-DF2": {"lattice_longer_by_percent": 0.1, "distance_from_its_C_to_H_ang": 2.1}, "vdW-DF2": {"lattice_longer_by_percent": 2.5, "distance_from_its_S_to_H_ang": 2.73}}, "orbital_levels_from_the_vacuum_eV": {"about": "An empty level within 1.2 eV of the vacuum is left out.", "r²SCAN+rVV10": {"free_adsorbate": {"highest_filled": -6.04}}}, "runs_below": "They are those on the slab with its adsorbate, and any that ran out of memory. The references' had like inputs, and are left out with their warnings. The first steps were stopped after six on purpose, which the DFT code can call a failure.", "run_times": ["relaxations with a learned potential, and not DFT (121 atoms): 36 s on one shared H100.", "search for poses with the learned potential PET-MAD-S 1.6.0 and D3 (121 atoms): 1,219 s on 16 vCPUs (AMD EPYC).", "r²SCAN+rVV10 first steps from several poses in the DFT code, 3 runs (121 atoms): 1,304 to 2,114 s each on 8 vCPUs (Intel Xeon).", "r²SCAN+rVV10 relaxation, 4 runs (121 atoms): 410 to 842 s each on 8 vCPUs (AMD EPYC).", "run in the DFT code that needed more memory, 2 runs: 444 to 660 s each on 8 vCPUs (AMD EPYC).", "r²SCAN+rVV10 single point (121 atoms): 362 s on 16 vCPUs (AMD EPYC).", "r²SCAN+rVV10 single point, 2 runs (121 atoms): 508 to 551 s each on 8 vCPUs (AMD EPYC).", "rev-vdW-DF2 relaxation (121 atoms): 857 s on 8 vCPUs (AMD EPYC).", "rev-vdW-DF2 single point (121 atoms): 122 s on 8 vCPUs (AMD EPYC).", "vdW-DF2 relaxation (121 atoms): 1,022 s on 8 vCPUs (AMD EPYC).", "vdW-DF2 single point (121 atoms): 109 s on 16 vCPUs (AMD EPYC)."]}